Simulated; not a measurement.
{"formula": "TiH2", "space_group": "I4/mmm", "property": "Bader charges", "method": {"name": "r²SCAN, with Bader's analysis of the density", "program": "our DFT code", "known_error": "In our tests on over 100 crystals, our DFT code's and VASP's mean charges of an element differed by 0.01 e in the median, and by about 0.3 e at most, in perchlorates, where our DFT code's match a calculation with all the electrons."}, "notes": ["A Bader charge is not an oxidation state: in a salt it's usually smaller, and in an alloy it also counts how the atoms share the space.", "Our own script averages the atoms' charges, and gives any maximum of the density on a bond between two like atoms of a non-metal or metalloid to those atoms.", "Electrons between the atoms, as in an electride, count as an atom's unless the density has a maximum there."], "structure": {"cell": {"a": 3.195, "c": 4.171}, "sites": [["Ti", "2a", 0, 0, 0], ["H", "4d", 0, 0.5, 0.25]], "relaxed_in": "r²SCAN", "starting_structure": "a measured one, of the deuterated compound, from the Crystallography Open Database"}, "values": {"mean_charges_e": {"Ti": 1.49, "H": -0.74}, "mean_basin_volumes_Å3": {"Ti": 9.7, "H": 5.8}}, "ground_state": {"method": "r²SCAN", "program": "our DFT code", "energy_above_hull_meV_per_atom": 0, "magnetic_order": "none"}, "run_times": {"this_property": ["Our DFT code, r²SCAN single point with Bader charges (3 atoms, 22×22×22 k-mesh): 6 s on 4 vCPUs (AMD EPYC)."]}}